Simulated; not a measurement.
{"formula": "Bi2FeO6", "space_group": "P321", "property": "phonon spectrum", "method": {"name": "harmonic phonons by finite displacements in r²SCAN+U", "program": "Our DFT code for the forces and phonopy 4.13 for the interpolation, with our own scripts for the force constants and sums", "known_error": "In our tests of r²SCAN, 11 of 136 crystals with a measured structure had an imaginary mode, and in 7 crystals whose lowest mode was at 20i to 73i cm⁻¹, VASP's lay within 9 cm⁻¹ of it."}, "notes": ["The force constants are from frozen waves at 4 distinct wavevectors, on a superlattice that is at least 9 Å across.", "The electrons are smeared by 0.15 eV, which weakens any anomaly that comes from the Fermi surface.", "The zone's boundary is listed only where a wave doubles the cell.", "r²SCAN can invent an imaginary mode in a magnetic metal: in our test it gave a stable ferromagnet (hcp Co) a large one, in two programs.", "The k-points can move a metal's low modes far: in our tests a denser mesh raised one by half in one metal, and made a large imaginary one real in another.", "The dispersion's lines are in the reciprocal axes of the conventional cell, and run from Γ up to the wave that doubles the primitive cell. A point with * is interpolated, which is least sure for the lowest branches, and can make a real mode imaginary. On a superlattice under 10 Å across, a low mode with * can be off by half or more, as one was in our test of HfVGe.", "A negative frequency is an imaginary one.", "The vibrations are calculated without spin–orbit coupling, which can shift them with such heavy atoms.", "The remaining notes are on the crystal's structure and ground state.", "r²SCAN+U can choose the wrong magnetic order, or give one to a crystal that really has none."], "caution": "Some of these results are doubtful; see the notes after them.", "structure": {"cell": {"a": 9.051, "c": 4.916}, "sites": [["Bi", "3e", 0.3702, 0, 0], ["Bi", "3f", 0.7042, 0, 0.5], ["Fe", "1a", 0, 0, 0], ["Fe", "2d", "1/3", "2/3", 0.4981], ["O", "6g", 0.0905, 0.2102, 0.2288], ["O", "6g", 0.1237, 0.5904, 0.2757], ["O", "6g", 0.2256, 0.4521, 0.724]], "relaxed_in": "r²SCAN+U (U = 2.5 eV on Fe)", "starting_structure": "a calculated one from the Alexandria database"}, "values": {"has_imaginary_modes": true, "most_imaginary_frequency_cm-1": -126, "most_imaginary_at": "L", "highest_frequency_cm-1": 599, "optical_frequencies_at_gamma_cm-1": [68, 68, 76, 80, 91, 91, 108, 109, 109, 114, 114, 125, 131, 132, 132, 137, 151, 151, 166, 173, 180, 180, 204, 204, 211, 211, 234, 243, 243, 245, 251, 251, 254, 254, 261, 273, 276, 288, 288, 294, 294, 303, 303, 342, 357, 357, 369, 369, 380, 382, 382, 405, 405, 411, 411, 412, 416, 423, 434, 434, 436, 440, 454, 454, 469, 494, 500, 500, 501, 515, 534, 534, 549, 549, 549, 562, 562, 595], "frequencies_at_zone_boundary_cm-1": {"L": [-126, -67, 63, 69, 80, 84, 92, 93, 95, 99, 102, 108, 109, 118, 118, 122, 125, 142, 150, 152, 161, 167, 173, 175, 185, 188, 194, 205, 209, 213, 236, 237, 243, 243, 250, 252, 253, 256, 280, 287, 288, 294, 294, 305, 317, 324, 326, 334, 356, 361, 376, 379, 389, 396, 399, 400, 405, 405, 413, 418, 424, 429, 432, 439, 447, 458, 460, 463, 470, 486, 487, 499, 505, 516, 526, 541, 542, 544, 574, 575, 598], "A": [-125, 65, 65, 73, 75, 75, 90, 96, 96, 103, 103, 106, 116, 116, 130, 130, 140, 141, 148, 160, 160, 172, 177, 177, 180, 191, 195, 195, 220, 220, 232, 239, 239, 242, 242, 246, 247, 269, 273, 273, 290, 290, 301, 301, 313, 316, 339, 339, 369, 369, 373, 373, 387, 387, 401, 401, 401, 405, 420, 426, 426, 435, 435, 441, 458, 459, 459, 459, 467, 481, 481, 494, 494, 509, 534, 534, 549, 551, 573, 573, 599], "M": [46, 52, 55, 61, 80, 81, 88, 92, 95, 98, 104, 109, 115, 115, 122, 129, 133, 133, 140, 146, 148, 152, 169, 178, 193, 204, 209, 214, 220, 222, 237, 243, 244, 252, 253, 260, 261, 262, 269, 276, 279, 281, 288, 298, 307, 317, 320, 334, 354, 364, 369, 381, 386, 387, 392, 397, 399, 401, 411, 420, 422, 424, 432, 439, 450, 451, 459, 481, 481, 488, 508, 510, 525, 532, 540, 542, 545, 552, 562, 562, 594]}, "dispersion_cm-1": {"(ζ, 0, 0)": {"ζ = 0": [0, 0, 0, 68, 68, 76, 79, 91, 91, 108, 109, 109, 114, 114, 125, 131, 132, 132, 137, 151, 151, 166, 173, 180, 180, 204, 204, 211, 211, 234, 243, 243, 245, 251, 251, 254, 254, 261, 273, 276, 288, 288, 294, 294, 303, 303, 342, 357, 357, 369, 369, 380, 382, 382, 405, 405, 411, 411, 412, 416, 423, 434, 434, 436, 440, 454, 454, 469, 494, 500, 500, 501, 515, 534, 534, 549, 549, 549, 562, 562, 595], "ζ = 1/4*": [28, 31, 50, 66, 70, 77, 82, 92, 94, 97, 105, 105, 118, 121, 127, 129, 132, 137, 140, 145, 157, 159, 164, 176, 178, 206, 210, 213, 214, 235, 241, 245, 246, 252, 254, 255, 256, 261, 266, 273, 284, 290, 291, 298, 302, 306, 333, 351, 356, 367, 373, 378, 382, 385, 390, 400, 405, 406, 414, 417, 424, 427, 436, 437, 446, 454, 457, 471, 490, 492, 505, 507, 520, 533, 537, 544, 548, 550, 562, 562, 595], "ζ = 1/2": [46, 52, 55, 61, 80, 81, 88, 92, 95, 98, 104, 109, 115, 115, 122, 129, 133, 133, 140, 146, 148, 152, 169, 178, 193, 204, 209, 214, 220, 222, 237, 243, 244, 252, 253, 260, 261, 262, 269, 276, 279, 281, 288, 298, 307, 317, 320, 334, 354, 364, 369, 381, 386, 387, 392, 397, 399, 401, 411, 420, 422, 424, 432, 439, 450, 451, 459, 481, 481, 488, 508, 510, 525, 532, 540, 542, 545, 552, 562, 562, 594]}, "(ζ, ζ, 0)": {"ζ = 0": [0, 0, 0, 68, 68, 76, 79, 91, 91, 108, 109, 109, 114, 114, 125, 131, 132, 132, 137, 151, 151, 166, 173, 180, 180, 204, 204, 211, 211, 234, 243, 243, 245, 251, 251, 254, 254, 261, 273, 276, 288, 288, 294, 294, 303, 303, 342, 357, 357, 369, 369, 380, 382, 382, 405, 405, 411, 411, 412, 416, 423, 434, 434, 436, 440, 454, 454, 469, 494, 500, 500, 501, 515, 534, 534, 549, 549, 549, 562, 562, 595], "ζ = 1/3*": [58, 61, 61, 71, 71, 73, 92, 92, 98, 105, 105, 105, 111, 126, 126, 130, 132, 132, 141, 145, 145, 166, 167, 167, 188, 188, 201, 215, 221, 221, 240, 240, 245, 252, 252, 257, 265, 267, 267, 278, 280, 280, 300, 300, 301, 315, 315, 330, 356, 356, 367, 386, 386, 386, 391, 398, 398, 408, 414, 414, 421, 421, 430, 441, 449, 449, 468, 478, 478, 489, 510, 510, 528, 528, 538, 545, 548, 548, 562, 562, 593], "ζ = 1/2": [46, 52, 55, 61, 80, 81, 88, 92, 95, 98, 104, 109, 115, 115, 122, 129, 133, 133, 140, 146, 148, 152, 169, 178, 193, 204, 209, 214, 220, 222, 237, 243, 244, 252, 253, 260, 261, 262, 269, 276, 279, 281, 288, 298, 307, 317, 320, 334, 354, 364, 369, 381, 386, 387, 392, 397, 399, 401, 411, 420, 422, 424, 432, 439, 450, 451, 459, 481, 481, 488, 508, 510, 525, 532, 540, 542, 545, 552, 562, 562, 594]}, "(0, 0, ζ)": {"ζ = 0": [0, 0, 0, 68, 68, 76, 79, 91, 91, 108, 109, 109, 114, 114, 125, 131, 132, 132, 137, 151, 151, 166, 173, 180, 180, 204, 204, 211, 211, 234, 243, 243, 245, 251, 251, 254, 254, 261, 273, 276, 288, 288, 294, 294, 303, 303, 342, 357, 357, 369, 369, 380, 382, 382, 405, 405, 411, 411, 412, 416, 423, 434, 434, 436, 440, 454, 454, 469, 494, 500, 500, 501, 515, 534, 534, 549, 549, 549, 562, 562, 595], "ζ = 1/4*": [-47, 47, 49, 51, 76, 80, 82, 82, 90, 106, 106, 114, 117, 121, 129, 131, 137, 139, 144, 150, 160, 171, 172, 178, 179, 199, 205, 213, 230, 234, 235, 240, 246, 252, 254, 260, 262, 266, 275, 277, 284, 285, 289, 290, 306, 315, 316, 345, 357, 357, 372, 376, 380, 388, 391, 400, 407, 417, 417, 418, 429, 432, 435, 438, 445, 445, 455, 469, 471, 482, 502, 504, 509, 529, 537, 538, 549, 550, 565, 574, 598], "ζ = 1/2": [-125, 65, 65, 73, 75, 75, 90, 96, 96, 103, 103, 106, 116, 116, 130, 130, 140, 141, 148, 160, 160, 172, 177, 177, 180, 191, 195, 195, 220, 220, 232, 239, 239, 242, 242, 246, 247, 269, 273, 273, 290, 290, 301, 301, 313, 316, 339, 339, 369, 369, 373, 373, 387, 387, 401, 401, 401, 405, 420, 426, 426, 435, 435, 441, 458, 459, 459, 459, 467, 481, 481, 494, 494, 509, 534, 534, 549, 551, 573, 573, 599]}}, "density_of_states": {"bin_width_cm-1": 40, "percent_of_modes": [1, 5, 10, 9, 6, 6, 10, 8, 4, 8, 10, 7, 5, 7, 3], "percent_imaginary": 1.3}, "mean_frequency_cm-1": null, "zero_point_energy_meV_per_atom": null, "vibrational_entropy_J_per_K_mol_atoms": null, "isochoric_heat_capacity_J_per_K_mol_atoms": null}, "ground_state": {"method": "r²SCAN+U", "program": "our DFT code", "energy_above_hull_meV_per_atom": 42, "magnetic_order": "ferromagnetic"}, "notes_on_the_results": {"notes": ["The imaginary modes weren't calculated again with more k-points, although too few can make one where the bands are steep.", "There are imaginary modes at 2 of the 4 wavevectors that were calculated. The lowest calculated mode is 126i cm⁻¹ at L. It has 75% of its kinetic energy on O and 18% on Bi. O moves furthest. So the crystal, as calculated, would distort at 0 K, unless zero-point motion prevents it. Heat can make such a structure stable, which harmonic phonons can't show.", "The sums over the modes don't count as values, since they need every mode to be real. With every imaginary mode, which is 1.3% of all, taken as a real one of the same size, the sums over the zone give a mean frequency of 297 cm⁻¹, a zero-point energy of 55.2 meV per atom, and at 298 K an entropy of 23.0 and a heat capacity of 20.5 J/(K·mol of atoms). The lowest gap in the spectrum runs from 578 to 593 cm⁻¹.", "It's calculated as a metal, without LO–TO splitting, so if the real crystal has a gap, the top of each band of modes may be too low.", "The forces are those of its calculated ferromagnetic order at 0 K.", "The remaining notes are on the crystal's structure and ground state.", "The crystal comes out as a metal with its U, which suits insulators: a U favours moments, and an order of charges or orbitals that would open a gap can be missed."]}, "run_times": {"this_property": ["Our DFT code, r²SCAN+U single point, 128 runs (spin-polarised): from 40 s (27 atoms, 128 k-points) to 7.1 min (54 atoms, 64 k-points) on 16 vCPUs (AMD EPYC), summing to 8.3 h.", "phonopy, phonon spectrum and thermal properties from given force constants (27 atoms): 4 s on 4 vCPUs (AMD EPYC).", "phonopy, phonon density of states from given force constants (27 atoms): 3 s on 4 vCPUs (AMD EPYC).", "phonopy, phonon dispersion from given force constants (27 atoms): 2 s on 4 vCPUs (AMD EPYC).", "Together these used 133 vCPU-hours."]}}